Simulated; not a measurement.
{"material": "amorphous Si₄O₅N₂", "defect": "interstitial Na", "method": "These results are calculated by density functional theory, in the hybrid HSE06 unless a key names another functional. The film is modelled by 6 periodic cells, with no surface, which were chosen from 32 for a low energy, a wide gap and few dangling bonds. First learned NEP potentials quenched them from the melt at about 4 K/ps and a chosen density, with springs against gas molecules, and the learned PET-MAD-S 1.6 annealed those. r²SCAN then aged each by keeping whichever of over 100 local disturbances lowered it, and r²SCAN+rVV10 relaxed it to zero stress. Plain r²SCAN then relaxed its atoms once more. Each site is a random hollow of a cell. The film only relaxes about the defect, and isn't melted or annealed with it, so an impurity that was there during growth may be bonded otherwise. The search can move the defect by a bond or more, and to another place at each charge. Our plane-wave PAW DFT code relaxed each charge at fixed volume and spin, first in r²SCAN (500 eV) from distorted starts and from the neighbouring charges' structures, and then in HSE06 (450 eV) from the best of those, at the k-point (¼, ¼, ¼), with Γ too for the band edges. Spin–orbit coupling and zero-point motion are left out. Charged cells have Kumagai and Oba's correction, and vertical levels that of Gake et al., both in our own code, with the film's dielectric constants from perturbation theory in r²SCAN, at Γ in one to three of its cells.", "known_error": "In our tests, mostly on vacancies, H and main-group guests in oxides and nitrides, a site's thermodynamic level in HSE06 moved by 0.05 eV in VASP at the same structures (root mean square), by 0.2 in a cell four times as large, and by 0.2 with 60% more starts, which moved a mean of six sites by 0.1. Most hardly moved, and a few by 1 eV or more. Those starts moved HSE06's vertical levels by 0.4 eV, and formation energies in both HSE06 and r²SCAN by 0.2, apart from two sites in Si₃N₄. Where we compared them, HSE06's gaps of such cells lay from about 1.5 eV under measured ones (SiO₂ and AlN) to about 1 over (Nb₂O₅), so whether a level near an edge is in a real film's gap isn't settled.", "check_against_measurements": "We found no measured level of an identified defect in an amorphous nitride. In HSE06, eleven vertical levels in amorphous oxides were 0.9 eV from measured absorption, photoemission and detrapping energies (root mean square), which misses our bar of 0.6, though an absorption also has the attraction that these leave out. The error in a change was 1.2 eV, against 2.1 for predicting none. HSE06's thermodynamic levels in two silicate glasses failed against redox potentials in melts: under 80% of pairs were in order, and changes were worse than predicting none. A melt compensates each charge and these cells don't, and the errors follow the defect's charge, by about 1 eV for each unit.", "warnings": ["Some of these results are doubtful; see the notes after them."], "definitions": "A level is the Fermi level at which two relaxed charges are equal in energy, whatever barrier lies between them. A vertical level keeps the atoms of its first charge, and has no attraction between electron and hole. Each method's edges are its own highest filled and lowest empty levels of the same cell with nothing added. They can be tail states, and they and the film's own traps can lie on the miscoordinated atoms that a fast quench leaves. U is the level at which a charge gains an electron less that at which it loses one. It is given only at sites where every carrier is on or beside the defect, and the spin on the Na changes in both steps with no bond between anions made or broken, so its mean needn't be the difference of the mean levels. A carrier counts as spread if under about half of it lies in a sphere of 15 atoms' volume. So small a cell can't hold a shallow, hydrogen-like state. A state with no unpaired electron is spin-restricted. Each method has its own state of each charge, which is the lowest that it found, except that one with a spread carrier has to be 0.7 eV lower to count, and one with a carrier trapped elsewhere 0.5 eV. Charges that weren't tried can be lower, as the film itself can trap further carriers. A bond is any contact within 0.45 Å of the covalent radii's sum that no third atom bridges at over 80°. Formation energies have the Fermi level at the method's own valence edge, and exchange atoms with bcc Na. They leave out what the glass itself gained, where undoing the defect shows a gain. If the Na held all the change, its formal valence would be the charge. An atom's spin or share is that in its Voronoi cell.", "charges_tried": ["+1", "0"], "site": "6 of 6", "place_angstrom": [6.0, 6.6, 5.76], "the_host_cells_atoms_by_number_of_bonds_in_r2scan": {"N": {"2": 1, "3": 19}, "O": {"2": 50}, "Si": {"3": 1, "4": 39}}, "structure_before_relaxing_made_from_the_r2scan_host": {"lattice_angstrom": [[11.639, 0.125, -0.219], [0.125, 11.409, -0.137], [-0.219, -0.137, 11.221]], "positions_angstrom": {"N1": [8.12, 10.41, 4.03], "N2": [9.36, 0.56, 6.52], "N3": [5.11, 6.68, 9.82], "N4": [4.92, 9.62, 1.82], "N5": [10.39, 4.58, 4.05], "N6": [7.69, 3.04, 0.42], "N7": [8.94, 5.2, 1.93], "N8": [-0.1, 7.8, 9.24], "N9": [3.77, 2.01, 8.81], "N10": [6.03, 2.82, 7.15], "N11": [2.62, 10.43, 1.35], "N12": [6.72, 1.04, 2.52], "N13": [0.15, 7.5, 0.45], "N14": [10.82, 1.34, 8.37], "N15": [5.14, 2.8, 1.83], "N16": [5.77, 8.65, 4.25], "N17": [9.09, 8.79, 10.3], "N18": [6.52, 9.17, 8.76], "N19": [7.24, 10.09, 6.27], "N20": [10.32, 3.21, 6.05], "O21": [1.63, 0.79, 9.92], "O22": [9.0, 10.52, 8.47], "O23": [10.14, 2.74, 1.54], "O24": [1.78, 6.83, 2.58], "O25": [3.99, 0.15, 11.02], "O26": [11.39, 1.98, 3.76], "O27": [6.8, 8.66, 0.02], "O28": [10.94, 6.97, 2.81], "O29": [6.47, 1.94, 9.36], "O30": [1.51, 8.33, 7.02], "O31": [6.81, 4.61, 9.1], "O32": [7.72, 3.83, 5.15], "O33": [6.71, 7.11, 2.31], "O34": [9.65, 4.24, 10.77], "O35": [1.25, 3.5, 5.06], "O36": [3.26, 4.7, 9.05], "O37": [4.26, 7.05, 2.67], "O38": [3.21, 3.71, 6.64], "O39": [8.88, 7.87, 1.41], "O40": [0.13, 2.66, 10.81], "O41": [3.54, 6.96, 7.78], "O42": [3.2, 2.75, 0.05], "O43": [8.24, 10.43, 1.23], "O44": [1.72, 5.82, 6.23], "O45": [9.09, 5.71, 6.29], "O46": [4.17, 9.08, 10.32], "O47": [1.31, 2.94, 8.44], "O48": [11.62, 4.85, 1.42], "O49": [5.34, 0.11, 7.84], "O50": [7.44, 6.06, 0.03], "O51": [4.67, 9.39, 6.62], "O52": [8.29, 7.85, 5.11], "O53": [3.16, 5.06, 4.18], "O54": [0.12, 10.09, -0.1], "O55": [5.31, 2.63, 4.48], "O56": [4.01, 0.62, 3.23], "O57": [0.45, 9.22, 2.4], "O58": [0.14, 0.42, 1.9], "O59": [3.25, 4.86, 1.61], "O60": [8.62, 7.87, 7.78], "O61": [3.39, 7.6, 5.29], "O62": [9.38, 0.69, 2.84], "O63": [10.71, 7.83, 6.32], "O64": [7.2, 1.27, 5.3], "O65": [5.22, 4.52, -0.13], "O66": [11.38, 10.12, 7.49], "O67": [0.38, 5.12, 10.25], "O68": [3.37, 9.87, 4.19], "O69": [2.34, 6.84, 10.17], "O70": [8.63, 2.96, 8.0], "Si71": [11.46, 4.39, -0.17], "Si72": [0.51, 1.89, 9.44], "Si73": [4.17, 3.78, 0.84], "Si74": [3.1, 5.95, 2.8], "Si75": [10.68, 1.49, 2.4], "Si76": [2.38, 4.53, 5.5], "Si77": [6.56, 2.73, 5.54], "Si78": [10.83, 8.68, 10.42], "Si79": [4.06, 10.2, 0.36], "Si80": [3.13, 1.33, 10.28], "Si81": [7.97, 6.51, 1.48], "Si82": [9.78, 2.12, 7.2], "Si83": [5.96, 10.03, 7.37], "Si84": [7.32, 9.12, 4.83], "Si85": [7.12, 3.17, 8.47], "Si86": [9.25, 4.4, 5.37], "Si87": [10.52, 5.41, 2.57], "Si88": [3.54, 6.28, 9.24], "Si89": [11.34, 3.29, 4.67], "Si90": [5.46, 8.11, 2.62], "Si91": [0.43, 7.6, 2.13], "Si92": [8.14, 11.36, 5.52], "Si93": [6.05, 5.34, 10.33], "Si94": [9.06, 3.79, 0.85], "Si95": [4.32, 8.9, 5.12], "Si96": [8.29, 9.09, 8.79], "Si97": [2.52, 7.18, 6.57], "Si98": [2.87, 3.36, 8.21], "Si99": [8.32, 9.03, 0.45], "Si100": [0.73, 6.69, 10.3], "Si101": [0.03, 8.41, 7.64], "Si102": [8.13, 11.3, 2.59], "Si103": [9.18, 7.32, 6.36], "Si104": [0.88, 10.41, 1.33], "Si105": [5.59, 8.34, 9.97], "Si106": [10.26, 11.23, 7.73], "Si107": [6.69, 2.3, 1.39], "Si108": [5.2, 1.7, 3.16], "Si109": [5.31, 1.65, 8.22], "Si110": [3.7, 10.49, 2.74], "Na111": [6.0, 6.6, 5.76]}}, "gap_in_hse06_ev": 5.7, "gap_in_r2scan_ev": 4.69, "levels": [{"charges": "+1/0", "above_valence_edge_in_hse06_ev": 3.6, "below_conduction_edge_in_hse06_ev": 2.1, "above_valence_edge_in_r2scan_ev": 2.81, "notes_on_hse06": ["Here a carrier lies mainly on the film's atoms beyond the defect's first neighbours at charge 0, in a trap that the film has anyway or that the defect made."]}], "states_in_hse06": [{"charge": "+1", "unpaired_electrons": 0, "lowest_of_the_charges_tried_at_fermi_levels": "below 3.60 eV", "formation_energy_in_r2scan_ev": -3.4, "correction_included_in_hse06_ev": 0.46, "bonds_of_the_added_Na": "O at 2.42, O at 2.46, O at 2.55, N at 2.71 Å", "unpaired_electrons_tried_in_either_method": [0], "starts": {"HSE06": 2, "r²SCAN": 7}, "largest_force_ev_per_angstrom": 0.021, "relaxed_positions_of_atoms_that_moved_over_0.15_angstrom": {"Na111": [6.49, 6.02, 4.54]}}, {"charge": "0", "unpaired_electrons": 1, "carriers": "some trapped elsewhere in the film", "lowest_of_the_charges_tried_at_fermi_levels": "above 3.60 eV", "formation_energy_in_r2scan_ev": -0.59, "bonds_of_the_added_Na": "O at 2.50, N at 2.54, O at 2.55, N at 2.57, N at 2.61 Å", "atoms_with_most_spin": [{"atom": "Si107", "spin": 0.62, "from_the_added_atom_angstrom": 3.1, "bonds": "N at 1.62, N at 1.79, N at 1.81 Å"}], "other_minima": [{"uncorrected_energy_over_this_in_hse06_ev": 1.46, "unpaired_electrons": 1}], "unpaired_electrons_tried_in_either_method": [1], "starts": {"HSE06": 2, "r²SCAN": 23}, "largest_force_ev_per_angstrom": 0.02, "relaxed_positions_of_atoms_that_moved_over_0.15_angstrom": {"N6": [7.51, 3.19, 0.81], "N15": [5.05, 2.68, 1.78], "O55": [5.41, 2.71, 4.4], "O67": [0.23, 5.13, 10.22], "Si107": [6.51, 1.94, 1.01], "Na111": [6.66, 4.35, 2.9]}}], "notes_on_the_results": {"warnings": ["HSE06 often shares a hole between two O in silica, as at five of our six sites of Al there, where spin resonance finds it on one."]}}